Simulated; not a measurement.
{"formula": "NiFe2I6Br2", "space_group": "P-3", "property": "refractive index and optical absorption", "method": {"name": "r²SCAN+U+rVV10 by independent particles, moved to HSE06's gap, without excitons, local fields, phonons or spin–orbit coupling", "program": "dft", "known_error": "We have no test on magnets, and in our tests on 54 other crystals with direct gaps over 1.2 eV, it missed the refractive index measured below the gap by 3% on average."}, "notes": ["In a magnet one shift for all transitions is crude, and those within an ion's own shell, which colour many such crystals, are missing. Local fields would lower the index and the absorption most for light polarised perpendicular to its layers. In our tests on four layered semiconductors, that index less the one within the layers was 0.2 to 0.6 too high, so a large birefringence may be half the real one, and a small one many times too small or of the wrong sign. If p, d or f levels of I form a band edge, spin–orbit coupling mixes them, which can brighten a weak or forbidden transition, though not one that parity forbids.", "The onsets share the error of HSE06's gap. In our tests on 44 magnetic insulators of 3d metals, HSE06 missed the measured gap, mostly an edge of absorption, by 0.7 eV on average, and was usually too wide.", "Coordinates of k are in the reciprocal axes of the conventional cell.", "The remaining notes are on the crystal's structure and ground state.", "In our tests on five chlorides and bromides, the gap in r²SCAN with a U was up to 1.5 eV too narrow.", "With spin–orbit coupling a gap in r²SCAN+U+rVV10 is usually too narrow, so it needn't be nearer the real one than the gap without.", "r²SCAN+U+rVV10 can choose the wrong magnetic order, or give one to a crystal that really has none."], "caution": "Some of these results are doubtful; see the notes after them.", "values": {"refractive_index_at_long_wavelengths": 2.3, "electronic_permittivity": 5.28, "refractive_index_at_589_nm": 2.86, "refractive_index_at_589_nm_by_polarisation": {"across c": 2.93, "along c": 2.71}, "birefringence_at_long_wavelengths": 0.07, "birefringence_at_589_nm": 0.225, "abbe_number": null, "onset_of_direct_absorption_at_1_per_μm_eV": 2.19, "onset_above_band_gap_eV": 0.38, "onset_of_direct_absorption_at_10_per_μm_eV": 2.28, "direct_absorption_at_589_nm_per_μm": 0, "efficiency_of_an_ideal_solar_cell_0.5_μm_thick_by_direct_absorption_percent": 15.0}, "structure": {"cell": {"a": 7.03, "c": 9.559}, "sites": [["Ni", "1a", 0, 0, 0], ["Fe", "2d", "1/3", "2/3", 0.2554], ["I", "6g", -0.0113, 0.3114, 0.1713], ["Br", "2d", "1/3", "2/3", 0.4948]], "relaxed_in": "r²SCAN+U+rVV10 (U = 2.4 eV on Ni and 2.5 eV on Fe)", "starting_structure": "a calculated one from the Alexandria database"}, "ground_state": {"method": "r²SCAN+U+rVV10", "program": "dft", "energy_above_hull_meV_per_atom": 151, "magnetic_order": "ferrimagnetic", "kind_of_order_is_decided_in_this_method": false}, "notes_on_the_results": {"notes": ["Every transition is moved up by 0.62 eV, which makes the least direct gap 2.15 eV, as in HSE06. The band gap in HSE06 is 1.81 eV, and without a phonon or the flip of a spin nothing is absorbed between the two.", "The transition across r²SCAN+U+rVV10's least direct gap, at a point near k = (0.21, 0.16, 0.21), is weak: its Kane energy 2|p|²/m is 0.02 eV, as a mean over polarisations (0.01 across c and 0.02 along c). No transition at that point up to 3.0 eV higher has a mean Kane energy of 1 eV.", "The polarisations' onsets lie close together: their spread, from where one reaches 1 per μm to where all do, is 0.02 eV.", "Up to 9 eV, the mean ε₂, smoothed by 0.1 eV, has peaks of 6.8 at 2.8 eV, 2.4 at 6.2 eV and 6.3 at 8.0 eV.", "The mean index rises by 0.3417 from 656 to 486 nm, for an Abbe number of 5.5, which doesn't count, since the crystal absorbs at or near those wavelengths.", "Sunlight (AM1.5G) offers 19.5 mA/cm² above the band gap of 1.81 eV, of which a film 500 nm thick on a mirror, with no reflection at its front, absorbs 10.9 by direct transitions. With only the radiative loss of a perfect absorber with that gap, a film's efficiency would be 15.0%.", "Spin–orbit coupling, which is left out, narrows the band gap by an estimated 0.33 eV, and may move the onsets by as much. The absorption at 589 nm could then be much stronger. A solar cell's efficiency could be far from this one.", "The remaining notes are on the crystal's structure and ground state.", "The magnetic order is undecided, since the lowest states are too close to rank with confidence."]}, "run_times": {"this_property": ["HSE06 single point with band energies (11 atoms, 18 k-points, bands at 3 k-points, spin-polarised): 1.7 min on 16 vCPUs (Intel Xeon).", "r²SCAN+U+rVV10 single point with independent-particle optics (11 atoms, 108 k-points, 172 bands, k·p interpolation between the k-points, spin-polarised): 63 s on 16 vCPUs (Intel Xeon).", "r²SCAN+U+rVV10 single point with independent-particle optics (11 atoms, 108 k-points, 1 k-point for the optics, 39 empty bands, spin-polarised): 64 s on 16 vCPUs (Intel Xeon).", "Together these used 61 vCPU-minutes."]}}